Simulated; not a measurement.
{"formula": "NaBaIrH6", "space_group": "F-43m", "property": "effective masses", "method": {"name": "r²SCAN without spin–orbit coupling or phonons, as the bare bands' conductivity masses, averaged over each edge's carriers at 300 K", "program": "The DFT code and BoltzTraP2 26.3.1"}, "notes": ["The distance to the next band is the least at one k-point, among the states within 0.1 eV of the edge.", "Spin–orbit coupling on its heavy atoms can change the masses markedly.", "Spin–orbit coupling splits a degenerate valence top, and in our tests on nine cubic crystals made the holes' density-of-states mass 1.8 times lighter.", "The remaining notes are on the crystal's structure and ground state.", "The gap in r²SCAN is typically 20 to 30% too narrow, by our tests.", "With spin–orbit coupling a gap in r²SCAN is usually too narrow, so it needn't be nearer the real one than the gap without."], "caution": "Some of these results are doubtful; see the notes after them.", "values": {"electron_mass_mₑ": 0.66, "electron_density_of_states_mass_mₑ": 1.4, "effective_density_of_conduction_states_at_300_K_per_cm3": 3.9e+19, "conduction_bottom_at": "X", "distance_to_the_next_conduction_band_eV": 2.34, "hole_mass_mₑ": 48, "hole_density_of_states_mass_mₑ": 45, "effective_density_of_valence_states_at_300_K_per_cm3": 7.5e+21, "valence_top_at": "Γ", "distance_to_the_next_valence_band_eV": 0.0}, "structure": {"cell": {"a": 7.789}, "sites": [["Na", "4a", 0, 0, 0], ["Ba", "4b", 0.5, 0.5, 0.5], ["Ir", "4c", 0.25, 0.25, 0.25], ["H", "24g", 0.0351, 0.25, 0.25]], "relaxed_in": "r²SCAN", "starting_structure": "a calculated one from the Materials Project"}, "ground_state": {"method": "r²SCAN", "program": "dft", "energy_above_hull_meV_per_atom": 0, "magnetic_order": "none"}, "notes_on_the_results": {"notes": ["Three bands meet at the valence top."], "on_the_method": {"known_error": "We have no test on bands as narrow as its holes', whose masses depend strongly on the functional, and whose real carriers often hop as small polarons."}}, "run_times": {"this_property": ["r²SCAN single point with band energies, 4 runs (9 atoms, 4×4×4 k-mesh): from 4 s (bands at 1 k-point) to 12 s (bands at 132 k-points) on 4 vCPUs (AMD EPYC), summing to 31 s.", "r²SCAN single point with band energies, 2 runs (9 atoms, 4×4×4 k-mesh, bands at 320 k-points): 13 s each on 16 vCPUs (AMD EPYC).", "BoltzTraP2, band interpolation and Boltzmann transport (9 atoms, 4 bands, 178 irreducible k-points): 8 s on 4 vCPUs (Intel Xeon).", "Together these used 9.5 vCPU-minutes."]}}